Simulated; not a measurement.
{"formula": "Y6Au5", "space_group": "Immm", "property": "optical response and colour of a metal", "method": {"name": "r²SCAN", "program": "dft", "known_error": "In our tests on 21 metals, its reflectance near 633 nm missed the measured one by 4 percentage points in the median, but by 19 to 28 in copper, TiN and AuAl₂, and in an earlier test by 38 in VN."}, "notes": ["The spectrum is that of independent particles, without local fields or spin–orbit coupling. The free electrons' damping isn't calculated, but taken as 0.1 eV. The transitions between bands are smeared by 0.1 eV, and their lifetimes, which would smooth peaks and dips, are left out.", "A reflectance is a flat surface's at normal incidence, and the colour is that of its mirror reflection in daylight. They and ε are means over polarisations. The film is free-standing and has that mean ε, and the sunlight is AM1.5G. The sphere is far smaller than the wavelength, and a value for a range is a mean over photon energy.", "r²SCAN puts the filled d bands of Au too high, so any transitions from them begin too low, in a true metal by some tenths of an eV.", "The lowest plasmon is taken as the first energy at which ε₁ rises through zero with an ε₂ under 2, or under 5 if that zero is sharp. The strongest peak of energy loss can lie far higher. Over 8 eV ε₁ often grazes zero, so the plasmon can be many eV wide, and another zero could have counted. Its energy hasn't been tested against measurement."], "values": {"unscreened_plasma_energy_of_free_electrons_eV": 3.19, "least_unscreened_plasma_energy_over_polarisations_eV": 2.5, "polarisation_of_plasmon_and_onset": "along b", "lowest_plasmon_eV": 12.07, "interband_onset_eV": null, "reflectance_percent": {"450 nm": 30, "550 nm": 52, "633 nm": 58, "650 nm": 60}, "permittivity_at_633_nm": {"ε1": -5.5, "ε2": 7.6}, "interband_ε2": {"0.5 eV": 107, "0.75 eV": 66, "1 eV": 34, "1.25 eV": 20, "1.5 eV": 12, "2 eV": 7.6, "3 eV": 4.5, "5 eV": 7.0}, "plasmonic_quality_−ε1/ε2_at_633_nm": 0.72, "colour_CIELAB": {"L*": 77, "a*": -2, "b*": 22, "C*": 23}, "sunlight_absorbed_by_an_opaque_piece_percent": 38, "daylight_through_a_10_nm_film_percent": 50, "width_of_hyperbolic_range_eV": 0.0, "absorption_of_a_small_sphere_in_water_um2_per_um3": {"400 to 700 nm": 36, "700 to 1350 nm": 5.6}, "mean_interband_ε2_from_800_to_2500_nm": 43}, "structure": {"cell": {"a": 5.026, "b": 7.163, "c": 15.102}, "sites": [["Y", "4g", 0, 0.249, 0], ["Y", "8l", 0, 0.2503, 0.3349], ["Au", "2b", 0, 0.5, 0.5], ["Au", "4i", 0, 0, 0.1723], ["Au", "4j", 0.5, 0, 0.3395]], "relaxed_in": "r²SCAN", "starting_structure": "a calculated one from the Alexandria database"}, "ground_state": {"method": "r²SCAN", "program": "dft", "energy_above_hull_meV_per_atom": 80, "magnetic_order": "none"}, "notes_on_the_results": {"notes": ["The free electrons' plasma energy is 3.19 eV (3.3 along a, 3.7 along b and 2.5 along c). The plasmon is given for light polarised along b, where the crystal conducts best. That polarisation's ε₁ first rises through zero at 2.70 eV, but with an ε₂ of 5.0 that is too damped to count as a plasmon. With such a loss a zero counts only if its width is under a fifth of its energy, and this one's width is 1.43 eV. The lowest zero that is sharp, or has little loss, is the plasmon at 12.07 eV.", "Up to 8 eV, the mean ε₂ of the transitions between bands has a local peak of 9.1 at 4.4 eV. For light polarised along b, the ε₂ of the transitions between bands is already over 1 at 0.3 eV, the lowest energy that is looked at, so no onset is given. A clear window, in which it stays under 1 just above the plasmon, is looked for only where the plasmon lies under 5 eV.", "At 633 nm, depending on the polarisation, it reflects 57% along a, 55% along b and 60% along c, a contrast of 6 points by the unrounded values.", "Between 0.5 and 5 eV, a small sphere of it in water absorbs with its most prominent peak at 2.56 eV, where its cross-section for each volume is 49 μm² per μm³ and ε is −2.4 + 4.7i for the polarisation that absorbs most. By 5 eV that cross-section has risen further, to 60. The sphere's plasmon needs ε₁ near −3.5 and a small ε₂.", "From 4.70 eV to 5.07 eV, ε₁ is negative for one polarisation and positive for another, and that is the widest of several such stretches. But to count as hyperbolic it has to be larger in size than ε₂ in both, and no such range is 0.05 eV wide. Within that stretch it comes nearest at 4.84 eV, where ε is 0.32 + 7.6i along a, 0.45 + 8.0i along b and −0.32 + 7.8i along c."]}, "run_times": {"this_property": ["r²SCAN single point with independent-particle optics (11 atoms, 240 k-points, 120-point k-mesh for the optics, 188 bands, k·p interpolation between the k-points): 3.6 min on 4 vCPUs (Intel Xeon)."]}}